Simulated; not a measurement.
{"formula": "C26H36MnN2O14", "space_group": "P-1", "property": "refractive index and optical absorption", "method": {"name": "r²SCAN+rVV10 by independent particles, moved to HSE06's gap, without excitons, local fields, phonons or spin–orbit coupling", "program": "dft", "known_error": "We have no test on magnets, and in our tests on 54 other crystals with direct gaps over 1.2 eV, it missed the refractive index measured below the gap by 3% on average."}, "notes": ["In a magnet one shift for all transitions is crude, and those within an ion's own shell, which colour many such crystals, are missing.", "The onsets share the error of HSE06's gap. We have no test on such salts of divalent manganese, and in our tests on ten ionic halides without moments, to which it gave 4 to 6 eV, HSE06 was 1.1 to 2.6 eV narrower than the measured band gap.", "Coordinates of k are in the reciprocal axes of the conventional cell.", "The remaining notes are on the crystal's structure and ground state.", "Without a U, the gap in r²SCAN+rVV10 of a compound with moments on an open d shell can be several times too narrow.", "r²SCAN+rVV10 can choose the wrong magnetic order, or give one to a crystal that really has none."], "caution": "Some of these results are doubtful; see the notes after them.", "structure": {"cell": {"a": 7.168, "b": 7.496, "c": 13.514, "alpha": 85.7, "beta": 83.25, "gamma": 73.27}, "sites": [["N", "2i", 0.335, 0.763, 0.7524], ["H", "2i", 0.0119, 0.3455, 0.0744], ["H", "2i", 0.0907, 0.6272, 0.0256], ["H", "2i", 0.114, 0.1581, 0.8284], ["H", "2i", 0.1343, 0.5471, 0.409], ["H", "2i", 0.1286, 0.0434, 0.6382], ["H", "2i", 0.1845, 0.2945, 0.54], ["H", "2i", 0.1908, 0.1488, 0.1881], ["H", "2i", 0.197, 0.8091, 0.1463], ["H", "2i", 0.2595, 0.9542, 0.8252], ["H", "2i", 0.2368, 0.8966, 0.318], ["H", "2i", 0.3259, 0.1792, 0.9539], ["H", "2i", 0.3325, 0.6089, 0.5258], ["H", "2i", 0.3645, 0.8371, 0.0616], ["H", "2i", 0.3826, 0.0186, 0.6075], ["H", "2i", 0.3282, 0.3085, 0.0398], ["H", "2i", 0.3985, 0.6035, 0.8816], ["H", "2i", 0.4372, 0.3026, 0.6191], ["H", "2i", 0.4663, 0.3004, 0.8021], ["Mn", "1a", 0, 0, 0], ["C", "2i", 0.1232, 0.52, 0.2121], ["C", "2i", 0.157, 0.4043, 0.3895], ["C", "2i", 0.1562, 0.3671, 0.2902], ["C", "2i", 0.1868, 0.2621, 0.4632], ["C", "2i", 0.1875, 0.1825, 0.2649], ["C", "2i", 0.2162, 0.0396, 0.337], ["C", "2i", 0.216, 0.079, 0.4365], ["C", "2i", 0.2652, 0.9534, 0.6026], ["C", "2i", 0.317, 0.7643, 0.6549], ["C", "2i", 0.3495, 0.6015, 0.6045], ["C", "2i", 0.3875, 0.5988, 0.8026], ["C", "2i", 0.4057, 0.4319, 0.6572], ["C", "2i", 0.4248, 0.4295, 0.7581], ["O", "2i", 0.054, 0.7139, 0.9673], ["O", "2i", 0.0767, 0.6871, 0.2373], ["O", "2i", 0.1444, 0.475, 0.1212], ["O", "2i", 0.1987, 0.0619, 0.8698], ["O", "2i", 0.2321, 0.8961, 0.0943], ["O", "2i", 0.2476, 0.9288, 0.5012], ["O", "2i", 0.4064, 0.2418, 0.9831]], "relaxed_in": "r²SCAN+rVV10", "starting_structure": "a measured one from the Crystallography Open Database"}, "values": {"refractive_index_at_long_wavelengths": 1.66, "electronic_permittivity": 2.77, "refractive_index_at_589_nm": 1.69, "refractive_index_at_589_nm_by_polarisation": {"at 11° from a": 1.48, "at 43° from b": 1.75, "at 47° from c": 1.82}, "birefringence_at_long_wavelengths": 0.306, "birefringence_at_589_nm": 0.336, "abbe_number": 36, "onset_of_direct_absorption_at_1_per_μm_eV": 5.5, "onset_above_band_gap_eV": 1.48, "onset_of_direct_absorption_at_10_per_μm_eV": 5.59, "direct_absorption_at_589_nm_per_μm": 0, "efficiency_of_an_ideal_solar_cell_0.5_μm_thick_by_direct_absorption_percent": 0.0}, "ground_state": {"method": "r²SCAN+rVV10", "program": "dft", "energy_above_hull_meV_per_atom": 146, "magnetic_order": "ferromagnetic", "kind_of_order_is_decided_in_this_method": false}, "notes_on_the_results": {"notes": ["Every transition is moved up by 1.85 eV, which makes the least direct gap 4.03 eV, as in HSE06. That is also its band gap, to within 0.02 eV.", "The transition across r²SCAN+rVV10's least direct gap, at the zone-boundary point k = (0, 0.5, 0), is forbidden or nearly so: its Kane energy 2|p|²/m is under 0.01 eV. The first transition at that point whose mean Kane energy is 1 eV or more lies 1.59 eV higher.", "Direct absorption that is under 1 per μm, but can still matter in a thick piece, begins at the least direct gap of 4.03 eV.", "Some polarisation reaches 1 per μm at 4.28 eV, but from 4.58 to 5.47 eV none does, and only at 6.13 eV do they all. The first polarisation lies at 39° from c and the last along a, 64° apart. In between, the strongest absorption falls back to 0.01 per μm, at 5.42 eV.", "Up to 11 eV, the mean ε₂, smoothed by 0.1 eV, has 6 peaks, of which the lowest in energy and the most prominent are 2.4 at 5.9 eV, 3.1 at 6.6 eV, 3.9 at 7.4 eV and 1.3 at 8.2 eV.", "A weaker band lies below the main absorption, and the onset at 1 per μm may be either's.", "The remaining notes are on the crystal's structure and ground state.", "Its volume ends 7% smaller than in the measured structure from which it began. The calculation leaves out thermal and zero-point expansion.", "The magnetic order is undecided, since the lowest states are too close to rank with confidence. The spins lie 7.2 Å or more apart and hardly couple, so they would be paramagnetic at all but the lowest temperatures."]}, "run_times": {"this_property": ["HSE06 single point with band energies (79 atoms, 12 k-points, bands at 6 k-points, spin-polarised): 93 s on 32 vCPUs (Intel Xeon).", "r²SCAN+rVV10 single point with independent-particle optics (79 atoms, 96 k-points, 309 bands, k·p interpolation between the k-points, spin-polarised): 7.2 min on 16 vCPUs (Intel Xeon).", "r²SCAN+rVV10 single point with independent-particle optics (79 atoms, 96 k-points, 1 k-point for the optics, 104 empty bands, spin-polarised): 6.4 min on 16 vCPUs (Intel Xeon).", "Together these used 4.5 vCPU-hours."]}}